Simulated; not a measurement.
{"formula": "Hf4SbAs2P", "space_group": "P-6m2", "property": "plasma frequency and Fermi velocity", "method": {"name": "r²SCAN", "program": "The DFT code and BoltzTraP2 26.3.1", "known_error": "In our tests on 28 metals, its plasma frequencies missed the measured ones by 13% in the median and were mostly too high, most of all in the magnets Fe and FeSn, at 1.7 and 2.6 times the measured."}, "notes": ["BoltzTraP2 interpolated the bands from 684 irreducible k-points. The sums over the Fermi surface are at 300 K, without spin–orbit coupling. The plasma frequency is Drude's, unscreened. All electrons are taken to have one mean free path λ, which isn't calculated. Correlations that make electrons heavier are left out."], "structure": {"cell": {"a": 3.804, "c": 12.941}, "sites": [["Hf", "2g", 0, 0, 0.3764], ["Hf", "2h", "1/3", "2/3", 0.148], ["Sb", "1a", 0, 0, 0], ["As", "2i", "2/3", "1/3", 0.2608], ["P", "1d", "1/3", "2/3", 0.5]], "relaxed_in": "r²SCAN", "starting_structure": "a calculated one from the Open Quantum Materials Database"}, "values": {"plasma_frequency_eV": 2.62, "rms_fermi_velocity_1e5_m_per_s": 4.76, "resistivity_times_mean_free_path_1e-16_ohm_m2": 38.0, "lowest_plasma_frequency_eV": 1.96, "highest_plasma_frequency_eV": 2.9, "resistivity_times_mean_free_path_along_best_axis_1e-16_ohm_m2": 31.5, "resistivity_times_mean_free_path_along_worst_axis_1e-16_ohm_m2": 64.4}, "ground_state": {"method": "r²SCAN", "program": "dft", "energy_above_hull_meV_per_atom": 74, "magnetic_order": "none"}, "notes_on_the_results": {"notes": ["The plasma frequency is 2.90 eV in the ab plane and 1.96 along c, with a root mean square of 2.62. On their own k-mesh, these sums have 0.24 states per eV and atom at the Fermi level.", "The resistivity times λ is 31.5 × 10⁻¹⁶ Ω m² in the ab plane and 64.4 along c, with a harmonic mean of 38.0."]}, "run_times": {"this_property": ["r²SCAN single point with band energies, 2 runs (8 atoms, 300 k-points): 22 s (bands at 57 k-points) and 29 s (bands at 99 k-points) on 4 vCPUs (Intel Xeon).", "r²SCAN single point with band energies, 5 runs (8 atoms, 300 k-points): from 14 s (bands at 244 k-points) to 47 s (bands at 320 k-points) on 16 vCPUs, summing to 2.4 min.", "BoltzTraP2, band interpolation and Boltzmann transport, 4 runs (8 atoms): from 4 s (7 bands, 57 irreducible k-points) to 10 s (7 bands, 684 irreducible k-points) on 4 vCPUs (AMD EPYC), summing to 26 s.", "Together these used 43 vCPU-minutes."]}}